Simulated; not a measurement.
{"formula": "Cs4Cd2PbSn", "space_group": "Amm2", "property": "orbital make-up of the electronic states", "method": {"name": "r²SCAN, with Löwdin's projections of the states", "program": "our DFT code", "known_error": "In our tests on 61 crystals, our DFT code and VASP agreed within 0.05 eV on a centre and 1 point on a share nine times in ten, but another choice of orbitals often changes a share by 10 to 60% of itself, and typically moves a centre by 0.1 eV, or by 0.3 for an early metal's d and 0.7 for a metal's p."}, "notes": ["Our DFT code projects the states on free atoms' orbitals, made orthogonal by Löwdin's method, and our own script averages over energy, so counts and shares are approximate.", "A shell's centre is the mean energy of the middle 80% of its filled states, over all its element's atoms, and its marks are the means around their 10% and 90% points. Its count includes its share of the bonds, so a formally empty shell has one too.", "In our tests against measurement (in arXiv:1505.05245 and arXiv:2007.11150), r²SCAN put the d states of Zn and Cd 1.6 to 3.2 eV too high.", "Energies are from the valence-band top, and states are counted down to −17 eV. A shell may have gaps between its marks, so its centre is a mean and needn't be a level. Weight in a distant band can pull a mark far out, and the centre too.", "The shares of the highest filled and the lowest empty state are means over any states that are degenerate with them. Those within 0.3 eV can differ, since a flatter band nearby can outweigh that state.", "The empty d shell of Cs isn't projected on, so the other atoms' shares take in part of that weight.", "These states are calculated without spin–orbit coupling, which would split Cs 5p, Pb 6p and Sn 5p.", "The remaining notes are on the crystal's structure and ground state.", "Without spin–orbit coupling, the gap in r²SCAN of a compound of Pb, Bi or Po can be far wider than the real one, as it is in PbTe and Bi₂Te₃."], "caution": "Some of these results are doubtful; see the notes after them.", "structure": {"cell": {"a": 7.077, "b": 12.129, "c": 8.837}, "sites": [["Cs", "4d", 0, 0.1669, 0], ["Cs", "4e", 0.5, 0.1686, 0.2993], ["Cd", "4c", 0.2522, 0, 0.6533], ["Pb", "2a", 0, 0, 0.4038], ["Sn", "2b", 0.5, 0, 0.8971]], "relaxed_in": "r²SCAN", "starting_structure": "a calculated one from the Open Quantum Materials Database"}, "values": {"filled_shells": {"Cs 5p": {"electrons_per_atom": 6.0, "centre_eV": -10.27, "lower_mark_eV": -10.6, "upper_mark_eV": -10.0}, "Cd 4d": {"electrons_per_atom": 10.0, "centre_eV": -8.85, "lower_mark_eV": -9.2, "upper_mark_eV": -8.7}, "Pb 6s": {"electrons_per_atom": 1.8, "centre_eV": -7.88, "lower_mark_eV": -9.5, "upper_mark_eV": -5.6}, "Pb 6p": {"electrons_per_atom": 3.9, "centre_eV": -0.93, "lower_mark_eV": -3.2, "upper_mark_eV": -0.2}, "Sn 5s": {"electrons_per_atom": 1.7, "centre_eV": -6.27, "lower_mark_eV": -7.9, "upper_mark_eV": -3.1}, "Sn 5p": {"electrons_per_atom": 3.9, "centre_eV": -0.98, "lower_mark_eV": -3.3, "upper_mark_eV": -0.2}}, "shares_within_0.3_eV_of_the_valence_band_top_percent": {"Pb 6p": 44, "Sn 5p": 33, "Cd 4d": 1, "the rest": 22}, "shares_within_0.3_eV_of_the_conduction_band_bottom_percent": {"Sn 5p": 9, "Pb 6p": 8, "the rest": 83}, "shares_of_the_highest_filled_state_percent": {"Pb 6p": 43, "Sn 5p": 36, "Cd 4d": 1, "the rest": 20}, "shares_of_the_lowest_empty_state_percent": {"Sn 5p": 7, "Pb 6p": 7, "the rest": 86}}, "ground_state": {"method": "r²SCAN", "program": "our DFT code", "energy_above_hull_meV_per_atom": 0, "magnetic_order": "none"}, "notes_on_the_results": {"notes": ["The highest energy at which Cs 5p holds most of the states is −9.90 eV, and the next band begins 0.35 eV above that.", "The rest of the states lies in shells that aren't named, such as most elements' outer s, or in no orbital, as between the atoms. At the conduction-band bottom it is so large that the named shells are a poor description. Most metals' empty p shells aren't projected on, so their neighbours' counts and shares take in part of that weight."]}, "run_times": {"this_property": ["Our DFT code, r²SCAN single point with density of states (8 atoms, 4×4×4 k-mesh, 8×8×8 k-mesh for the density of states): 21 s on 16 vCPUs (AMD EPYC)."]}}